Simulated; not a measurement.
{"formula": "Ca2Pt2Ag", "space_group": "Immm", "property": "relaxed structure and formation energy", "method": {"name": "r²SCAN", "program": "our DFT code", "known_error": "On alloys and other crystals with few anions or none in our tests, it missed measured formation enthalpies by 0.05 eV per atom and volumes by 1.5% on average. Its competing phases and elements may have used any of our builds. Put on one zero, their energies agreed within 0.13 meV per atom in nine of ten, but about one magnetic run in fifty ended in another state."}, "notes": ["A learned potential took the relaxation's first steps, and DFT finished it. No distortion of lower symmetry was looked for, except any that an order of spins or orbitals brings, so the crystal may be unstable against one.", "The values with spin–orbit coupling rest on a further run, with no atom moved. All the others leave it out. In our tests on six compounds, our DFT code and VASP differed by 0.01 eV per atom on average in the coupling's effect on the formation energy.", "The hull is built from a list of measured and predicted phases of these elements, in the same method. Most of those were relaxed by a learned potential and then loosely by DFT, which in a few left the potential's cell as it was.", "In our tests the cohesive energies of 22 transition metals missed by 0.4 eV per atom on average, and a compound carries its elements' errors in proportion.", "The states at the Fermi level are averaged over about 0.1 eV.", "The formation energy is relative to fcc Ca, fcc Pt and fcc Ag.", "Our list of phases has no other structure of this formula, so none was compared."], "values": {"formation_energy_eV_per_atom": -0.82, "energy_above_hull_meV_per_atom": 0, "cohesive_energy_eV_per_atom": 4.5, "band_gap_eV": 0.0, "states_at_fermi_level_per_eV_per_atom": 0.31, "unenhanced_sommerfeld_coefficient_mJ_per_K2_per_mol_of_atoms": 0.73, "density_g_per_cm3": 8.9, "volume_Å3_per_atom": 21.57, "magnetic_order": "none", "formation_energy_with_spin_orbit_eV_per_atom": -0.787, "band_gap_with_spin_orbit_eV": 0.0, "states_at_fermi_level_with_spin_orbit_per_eV_per_atom": 0.3, "dimensions_of_bonding": 3, "is_polar": false, "nearest_neighbours_Å": {"Pt–Pt": 2.62, "Pt–Ag": 2.73, "Ca–Pt": 2.95}, "neighbours": {"Ca": "6 Pt (2 at 2.95 and 4 at 3.10 Å), 4 Ag (2 at 3.32 and 2 at 3.37 Å) and 5 Ca (1 at 3.38 and 4 at 3.73 Å)", "Pt": "2 Pt at 2.62 and 3.10 Å, 2 Ag at 2.73 Å and 6 Ca (2 at 2.95 and 4 at 3.10 Å)", "Ag": "4 Pt at 2.73 Å and 8 Ca (4 at 3.32 and 4 at 3.37 Å) [distorted icosahedron]"}, "lowest_mixture_of_other_formulas": [{"formula": "CaPt", "space_group": "P6_3/mmc", "share_of_atoms": 0.457, "formation_energy_eV_per_atom": -0.971, "structure_is_by_analogy": true}, {"formula": "Ca2Pt3", "space_group": "Immm", "share_of_atoms": 0.286, "formation_energy_eV_per_atom": -1.006, "structure_is_from": "Alexandria"}, {"formula": "Ca2Ag7", "space_group": "Cmcm", "share_of_atoms": 0.257, "formation_energy_eV_per_atom": -0.218, "structure_is_from": "the Materials Project"}], "energy_above_that_mixture_meV_per_atom": -32}, "structure": {"cell": {"a": 4.488, "b": 5.72, "c": 8.403}, "sites": [["Ca", "4i", 0, 0, 0.2989], ["Pt", "4g", 0, 0.271, 0], ["Ag", "2b", 0, 0.5, 0.5]], "relaxed_in": "r²SCAN", "before_relaxation": {"source": "a calculated one, made by putting other elements into a structure from the Materials Project or the Crystallography Open Database and relaxing it with the learned potential PET-OMat", "space_group": "Immm", "cell": {"a": 4.558, "b": 5.719, "c": 8.482}, "sites": [["Ca", "4i", 0, 0, 0.2998], ["Pt", "4g", 0, 0.2689, 0], ["Ag", "2b", 0, 0.5, 0.5]]}}, "notes_on_the_results": {"notes": ["The relaxed crystal is itself among the listed phases, one built by analogy with a form of Ca₂Pd₂Ag.", "No lower state came from starting with parallel spins."]}, "run_times": {"relaxation_and_ground_state": ["The learned potential PET-MAD, first guess at the structure, which DFT may not use (5 atoms): 11 s on 4 vCPUs (AMD EPYC).", "Our DFT code, r²SCAN single point, 4 runs (5 atoms): from 6 s (288 k-points, light settings) to 12 s (288 k-points, spin-polarised, light settings) on 4 vCPUs, summing to 35 s.", "Our DFT code, r²SCAN single point (5 atoms, 864 k-points): 6 s on 16 vCPUs (AMD EPYC).", "Our DFT code, r²SCAN relaxation (5 atoms, 432 k-points, 5 steps): 14 s on 4 vCPUs (Intel Xeon Platinum 8488C).", "Our DFT code, r²SCAN single point with band energies (5 atoms, 576 k-points, bands at 322 k-points): 15 s on 4 vCPUs (Intel Xeon 6975P-C).", "Our DFT code, r²SCAN single point with density of states (5 atoms, 256 k-points, 2,048-point k-mesh for the density of states): 8 s on 4 vCPUs (Intel Xeon 6975P-C).", "Our DFT code, r²SCAN+SOC single point with density of states (5 atoms, 256 k-points, 2,048-point k-mesh for the density of states): 17 s on 16 vCPUs (AMD EPYC).", "Together these used 12 vCPU-minutes."]}}